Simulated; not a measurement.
{"formula": "BaSrHg4", "space_group": "P6/mmm", "property": "optical response and colour of a metal", "method": {"name": "r²SCAN", "program": "dft", "known_error": "In our tests on 21 metals, its reflectance near 633 nm missed the measured one by 4 percentage points in the median, but by 19 to 28 in copper, TiN and AuAl₂, and in an earlier test by 38 in VN."}, "notes": ["The spectrum is that of independent particles, without local fields or spin–orbit coupling. The free electrons' damping isn't calculated, but taken as 0.1 eV. The transitions between bands are smeared by 0.1 eV, and their lifetimes, which would smooth peaks and dips, are left out.", "A reflectance is a flat surface's at normal incidence, and the colour is that of its mirror reflection in daylight. They and ε are means over polarisations. The film is free-standing and has that mean ε, and the sunlight is AM1.5G. The sphere is far smaller than the wavelength, and a value for a range is a mean over photon energy. The dip is the lowest clear local minimum from 390 to 750 nm, and its place is only rough.", "The lowest plasmon is taken as the first energy at which ε₁ rises through zero with an ε₂ under 2, or under 5 if that zero is sharp. The strongest peak of energy loss can lie far higher."], "caution": "The crystal's structure or ground state is in some doubt; see the notes after the results.", "structure": {"cell": {"a": 5.091, "c": 8.176}, "sites": [["Ba", "1a", 0, 0, 0], ["Sr", "1b", 0, 0, 0.5], ["Hg", "4h", "1/3", "2/3", 0.2712]], "relaxed_in": "r²SCAN", "starting_structure": "a guess, made by putting other elements into another crystal's structure, and relaxing or resizing it with learned potentials"}, "values": {"unscreened_plasma_energy_of_free_electrons_eV": 3.88, "least_unscreened_plasma_energy_over_polarisations_eV": 3.33, "polarisation_of_plasmon_and_onset": "across c", "lowest_plasmon_eV": 6.82, "interband_onset_eV": null, "reflectance_percent": {"450 nm": 38, "550 nm": 48, "633 nm": 59, "650 nm": 61}, "permittivity_at_633_nm": {"ε1": -6.9, "ε2": 12}, "dip_in_reflectance": {"wavelength_nm": 430, "reflectance_percent": 36}, "interband_ε2": {"0.5 eV": 57, "0.75 eV": 35, "1 eV": 25, "1.25 eV": 19, "1.5 eV": 19, "2 eV": 11, "3 eV": 8.4, "5 eV": 3.6}, "plasmonic_quality_−ε1/ε2_at_633_nm": 0.56, "colour_CIELAB": {"L*": 76, "a*": 2, "b*": 11, "C*": 11}, "sunlight_absorbed_by_an_opaque_piece_percent": 41, "daylight_through_a_10_nm_film_percent": 39, "width_of_hyperbolic_range_eV": 0.0, "absorption_of_a_small_sphere_in_water_um2_per_um3": {"400 to 700 nm": 26, "700 to 1350 nm": 7.8}, "mean_interband_ε2_from_800_to_2500_nm": 29}, "ground_state": {"method": "r²SCAN", "program": "dft", "energy_above_hull_meV_per_atom": 0, "magnetic_order": "none"}, "notes_on_the_results": {"notes": ["The free electrons' plasma energy is 3.88 eV (4.1 across c and 3.3 along c). The plasmon is given for light polarised across c, where the crystal conducts best. With the transitions between bands, the lowest plasmon lies at 6.82 eV, where that polarisation's ε₁ rises through zero and ε₂, with the free electrons' part, is 1.2. By axis, the lowest plasmons are: 6.82 eV across c and 6.19 eV (a zero at 0.43 eV is too damped) along c.", "Up to 8 eV, the mean ε₂ of the transitions between bands has local peaks of 8.7 at 3.1 eV and 2.5 at 7.2 eV. For light polarised across c, the ε₂ of the transitions between bands is already over 1 at 0.3 eV, the lowest energy that is looked at, so no onset is given. A clear window, in which it stays under 1 just above the plasmon, is looked for only where the plasmon lies under 5 eV.", "At 633 nm, by axis, ε is −8.8 + 16i across c and −3.1 + 3.8i along c. Depending on the polarisation, it reflects 63% across c and 51% along c, a contrast of 12 points.", "Between 0.5 and 5 eV, a small sphere of it in water absorbs with its most prominent peak at 2.02 eV, where its cross-section for each volume is 27 μm² per μm³ and ε is −2.4 + 3.5i for the polarisation that absorbs most. By 5 eV that cross-section has risen further, to 137. The sphere's plasmon needs ε₁ near −3.5 and a small ε₂.", "From 2.22 eV to 5.26 eV, ε₁ is negative for one polarisation and positive for another, and that is the widest of several such stretches. But to count as hyperbolic it has to be larger in size than ε₂ in both, and no such range is 0.05 eV wide. Within that stretch it comes nearest at 2.68 eV, where ε is −3.6 + 7.6i across c and 2.1 + 4.7i along c.", "The remaining notes are on the crystal's structure and ground state.", "Learned potentials relaxed some other structures of this formula and put them higher, and DFT didn't calculate them, so one may still be lower."]}, "run_times": {"this_property": ["r²SCAN single point with independent-particle optics (6 atoms, 486 k-points, 112 bands, k·p interpolation between the k-points): 2.1 min on 4 vCPUs (Intel Xeon)."]}}